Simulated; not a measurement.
{"formula": "CaSnSiO5", "space_group": "C2/c", "property": "the electronic and static permittivities, Born charges and optical vibrations at Γ", "method": {"name": "the dielectric response, starting from the crystal as relaxed in r²SCAN", "program": "our DFT code", "run_in": "r²SCAN", "as_run": ["Our DFT code calculated the response to a field and the vibrations at Γ by perturbation theory in r²SCAN, for the relaxed crystal."], "by_quantity": ["birefringence: r²SCAN, of the electrons alone, at long wavelengths; in size", "refractive index: r²SCAN, of the electrons alone, at long wavelengths"], "in_general": "Perturbation theory gives the electronic permittivity and, except in most magnets, the Born charges. Where it can't take the ground state's functional, another stands in. Harmonic vibrations give the ions' part. Against measurements, r²SCAN's electronic permittivity was typically 5% off (HSE06's 2%), at worst 31% high or 66% low, and the top frequency 3%. Across 120 crystals, r²SCAN's static permittivity was typically 4% off below 20, and 21% above. Our DFT code gives the electrons' response and force constants. A repeat uses VASP. Our own scripts take slopes where runs give only forces or Berry phases, impose symmetry and sum rules, find the modes, and apply Gonze and Lee's formulas."}, "notes": ["Our DFT code calculated the response to a field and the vibrations at Γ by perturbation theory in r²SCAN, for the relaxed crystal."], "caution": "Some of these results are doubtful; see the notes after them.", "values": {"electronic_permittivity": 3.21, "static_permittivity": 18.3, "refractive_index": 1.791, "birefringence": 0.048, "lowest_optical_vibration_at_Γ_in_cm⁻¹": 17, "highest_vibration_at_Γ_without_the_longitudinal_shift_in_cm⁻¹": 958, "highest_vibration_at_Γ_with_the_longitudinal_shift_in_cm⁻¹": 1005}, "structure": {"cell": {"a": 6.696, "b": 8.902, "c": 7.172, "beta": 113.5}, "sites": [["Ca", "4e", 0, 0.3369, 0.25], ["Sn", "4a", 0, 0, 0], ["Si", "4e", 0, 0.6813, 0.25], ["O", "4e", 0, 0.0876, 0.25], ["O", "8f", 0.1093, 0.2131, 0.628], ["O", "8f", 0.1752, 0.4334, 0.9123]], "relaxed_in": "r²SCAN", "starting_structure": "a measured one from the Crystallography Open Database"}, "notes_on_the_results": {"notes": ["Electronic permittivity ε∞, with the ions held: 3.30 along b, and from 3.13 to 3.20 in the plane of a and c, with a mean of 3.21. Well below the gap and above the vibrations, the mean gives a refractive index of 1.791, and the birefringence is 0.048.", "Born charges in e, as means over directions: Ca +2.47 (principal values +2.14, +2.46 and +2.80), Sn +4.12, Si +3.23 (principal values +2.97, +3.16 and +3.56), O1 −1.95 (principal values −2.55, −1.98 and −1.31), O2 −1.95 (principal values −2.69, −1.68 and −1.50), O3 −1.98 (principal values −2.86, −1.67 and −1.41).", "Static permittivity, with the ions free and the cell held: 8.55 along b, and from 10.1 to 36.1 in the plane of a and c, with a mean of 18.3. Of the 15.1 that the ions add to the mean, 9.36 comes from the vibration at 48 cm⁻¹ (kinetic energy 80% Ca and 14% Sn). The polar vibrations' mean frequency, weighted by what each adds and taken over inverse squares, is 61 cm⁻¹.", "Optical vibrations at Γ, without the longitudinal shift, run from 17 to 958 cm⁻¹, and number 45. The lowest one's kinetic energy is 81% Ca and 18% O, and the highest one's 68% O and 32% Si. With the field that a long polar wave brings, the highest frequency in any direction is 1005 cm⁻¹, and that vibration's kinetic energy is 57% O and 42% Si.", "The lowest frequency is too near zero to tell whether the crystal would distort, since for such a vibration a real one under 20 cm⁻¹ can't be told from an imaginary one."], "on_the_method": {"caveats": ["The lowest frequency is too near zero to tell whether the crystal would distort, since for such a vibration a real one under 20 cm⁻¹ can't be told from an imaginary one."]}}, "run_times": {"this_calculation": ["Our DFT code, r²SCAN DFPT Γ-point phonons, permittivity and Born charges with their ground state (16 atoms, 48 k-points, further k-points of its own for the field's response): 27 s on 16 vCPUs (AMD EPYC)."]}}